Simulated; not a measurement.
{"formula": "SrSn3Te4", "space_group": "P4/mmm", "property": "orbital make-up of the electronic states", "method": {"name": "r²SCAN+rVV10, with Löwdin's projections of the states", "program": "our DFT code", "known_error": "In our tests on 61 crystals, our DFT code and VASP agreed within 0.05 eV on a centre and 1 point on a share nine times in ten, but another choice of orbitals often changes a share by 10 to 60% of itself, and typically moves a centre by 0.1 eV, or by 0.3 for an early metal's d and 0.7 for a metal's p."}, "notes": ["Our DFT code projects the states on free atoms' orbitals, made orthogonal by Löwdin's method, and our own script averages over energy, so counts and shares are approximate.", "A shell's centre is the mean energy of the middle 80% of its filled states, over all its element's atoms, and its marks are the means around their 10% and 90% points. Its count includes its share of the bonds, so a formally empty shell has one too.", "Energies are from the valence-band top, and states are counted down to −17 eV. A shell may have gaps between its marks, so its centre is a mean and needn't be a level. Weight in a distant band can pull a mark far out, and the centre too.", "The shares of the highest filled and the lowest empty state are means over any states that are degenerate with them. Those within 0.3 eV can differ, since a flatter band nearby can outweigh that state.", "The rest of the states lies in shells that aren't named, such as most elements' outer s, or in no orbital, as between the atoms. Most metals' empty p shells aren't projected on, so their neighbours' counts and shares take in part of that weight.", "The empty d shell of Sr is projected on for the shares, and not for the counts.", "The d shell of Sr is wide enough to take in part of the neighbours' states, so its weight in the filled states can be too high.", "These states are calculated without spin–orbit coupling, which would split Sn 5p and Te 5p, and could mix or swap the make-up of the band edges.", "The remaining notes are on the crystal's structure and ground state.", "The ground state's two gaps alone don't show whether spin–orbit coupling has inverted the bands.", "With spin–orbit coupling a gap in r²SCAN+rVV10 is usually too narrow, unless the bands are inverted, so it needn't be nearer the real one than the gap without."], "caution": "The crystal's structure or ground state is in some doubt; see the notes after the results.", "values": {"filled_shells": {"Sn 5s": {"electrons_per_atom": 1.9, "centre_eV": -6.44, "lower_mark_eV": -9.2, "upper_mark_eV": -1.2}, "Sn 5p": {"electrons_per_atom": 1.9, "centre_eV": null, "lower_mark_eV": null, "upper_mark_eV": -1.6}, "Te 5s": {"electrons_per_atom": 1.8, "centre_eV": -11.43, "lower_mark_eV": -12.1, "upper_mark_eV": -8.7}, "Te 5p": {"electrons_per_atom": 4.6, "centre_eV": -2.76, "lower_mark_eV": -5.5, "upper_mark_eV": -1.2}}, "shares_within_0.3_eV_of_the_valence_band_top_percent": {"Te 5p": 56, "Sn 5s": 30, "Sn 5p": 6, "Sr 4d": 4, "Te 5s": 1, "the rest": 3}, "shares_within_0.3_eV_of_the_conduction_band_bottom_percent": {"Sn 5p": 81, "Te 5s": 11, "Te 5p": 3, "the rest": 4}, "shares_of_the_highest_filled_state_percent": {"Te 5p": 50, "Sn 5s": 38, "Sr 4d": 10, "Sn 5p": 1, "the rest": 2}, "shares_of_the_lowest_empty_state_percent": {"Sn 5p": 78, "Te 5s": 18, "the rest": 4}}, "structure": {"cell": {"a": 4.54, "c": 12.906}, "sites": [["Sr", "1a", 0, 0, 0], ["Sn", "1b", 0, 0, 0.5], ["Sn", "2h", 0.5, 0.5, 0.2534], ["Te", "1c", 0.5, 0.5, 0], ["Te", "1d", 0.5, 0.5, 0.5], ["Te", "2g", 0, 0, 0.2566]], "relaxed_in": "r²SCAN+rVV10", "starting_structure": "a calculated one, made by putting other elements into a structure from the Materials Project or the Crystallography Open Database and relaxing it with the learned potential PET-OMat"}, "ground_state": {"method": "r²SCAN+rVV10", "program": "our DFT code", "energy_above_hull_meV_per_atom": 28, "magnetic_order": "none"}, "notes_on_the_results": {"notes": ["Part of Sn 5p lies far down, among the s bands, which pull its lower mark down to −10.4 eV, and can pull its centre too, which comes out at −3.88 eV, so neither is given as a value.", "The remaining notes are on the crystal's structure and ground state.", "In r²SCAN+rVV10, a gap as narrow as this crystal's is often half the real one, or less."]}, "run_times": {"this_property": ["Our DFT code, r²SCAN+rVV10 single point with density of states, 2 runs (8 atoms, 147 k-points, 720-point k-mesh for the density of states): 14 s each on 16 vCPUs (AMD EPYC).", "Of these, the runs added for the analysis of the shells (methods run: r²SCAN+rVV10) used 3.7 vCPU-minutes.", "Of these, the runs added for the analysis of the band edges (methods run: r²SCAN+rVV10) used 3.7 vCPU-minutes.", "A calculation may also rest on runs that weren't added for it."]}}